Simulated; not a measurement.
{"formula": "CaMg(CO3)2", "space_group": "R-3", "property": "large polarons", "method": {"name": "r²SCAN, by Fröhlich's model and Feynman's solution of it, from the band masses, the Born charges and the vibrations at Γ", "program": "dft", "known_error": "In our tests on six simple semiconductors and halides, the electrons' coupling lay within 20% of the value that follows from measurements in five (listed by Devreese, arXiv:cond-mat/0004497) and was half of it in CuCl (whose measured phonon we took from memory), and holes, edges of d or f bands and compounds of Pb, Bi or Po weren't tested."}, "notes": ["Masses are in electron masses, at the polar phonons' energy from each band edge, and α is the Fröhlich coupling. The model leaves out short-range forces, which can trap a carrier whatever its α.", "Here k is in the reciprocal vectors of the cell that is given.", "The remaining notes are on the crystal's structure and ground state.", "The gap in r²SCAN is typically 20 to 30% too narrow, by our tests."], "caution": "Some of these results are doubtful; see the notes after them.", "structure": {"cell": {"a": 4.81, "c": 15.938}, "sites": [["Ca", "3a", 0, 0, 0], ["Mg", "3b", 0, 0, 0.5], ["C", "6c", 0, 0, 0.2427], ["O", "18f", 0.0344, 0.2827, 0.2437]], "relaxed_in": "r²SCAN", "starting_structure": "a measured one from the Crystallography Open Database"}, "values": {"electron_frohlich_coupling": 5.3, "electron_polaron_binding_meV": 351, "electron_polaron_mass_m_e": 8.7, "hole_frohlich_coupling": 12.0, "hole_polaron_binding_meV": null, "hole_polaron_mass_m_e": null, "mean_longitudinal_polar_phonon_meV": 62}, "ground_state": {"method": "r²SCAN", "program": "dft", "energy_above_hull_meV_per_atom": 0, "magnetic_order": "none"}, "notes_on_the_results": {"notes": ["ε∞ is 2.66 and ε₀ is 7.48, and 1/ε∞ − 1/ε₀, as a mean over directions, is 0.244. The longitudinal polar modes that screen most lie between 22 and 194 meV. One mean stands for them only roughly.", "Electrons, at a point near k = (0, 0, 1.18): the conductivity mass is 1.8, and α uses ⟨√m⟩² = 1.9. Summed over the polar modes, α is 5.30, and with a mean phonon of 61 meV the length √(ħ/2mω) is 5.8 Å. The polaron is bound by 351 meV, and its mass is 8.7. So heavy a carrier, with so short a length, may really be a small polaron, which this model doesn't describe.", "Holes, at a point near k = (0.58, −0.47, 0.11): the conductivity mass is 4.9, and α uses ⟨√m⟩² = 9.2. Summed over the polar modes, α is 11.97, and with a mean phonon of 60 meV the length √(ħ/2mω) is 2.6 Å. The polaron is bound by 1080 meV, and its mass is 18000. With the band's anisotropy, the coupling is taken to add to the polaron's mass as α = 21.30 would in a round band. By direction and band, the masses run from about 1.6 to 56 or more, so one mass stands for them only roughly. The polaron's binding and mass count as no value, since so strongly coupled a carrier may well trap itself and hop, which a large polaron's model doesn't describe."]}, "run_times": {"this_property": ["r²SCAN DFPT Γ-point phonons, permittivity and Born charges with their ground state (10 atoms, 98 k-points): 61 s on 16 vCPUs (Intel Xeon).", "r²SCAN single point with band energies, 3 runs (10 atoms, 98 k-points): from 4 s (bands at 1 k-point) to 6 s (bands at 134 k-points) on 4 vCPUs, summing to 14 s.", "r²SCAN single point with band energies (10 atoms, 98 k-points, bands at 393 k-points): 4 s on 16 vCPUs (AMD EPYC).", "Together these used 18 vCPU-minutes."]}}